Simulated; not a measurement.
{"material": "RuGa on AlGaN₂(000-1)", "family": "contacts to nitride semiconductors", "design": {"semiconductor": "AlGaN2", "face": "(000-1)", "contact": "RuGa"}, "name": "RuGa on AlGaN₂(000-1)", "semiconductor": "AlGaN2", "semiconductor_face": "(000-1)", "contact": "RuGa", "contact_structure": "relaxed from COD 1523920", "contact_space_group": "Pm-3m", "spin": "none, so any magnetic order is left out", "terminating_element": null, "segregated_element": null, "method": "Periodic cells of alternating semiconductor and contact, each with two interfaces and its own orientation of the contact, which takes the strain. The learned potential PET-MAD chose each cell's endings and arrangement. Our DFT code then relaxed all but the semiconductor's middle in r²SCAN (PAW, 480 eV). A barrier joins r²SCAN's Fermi level to the bulk's HSE06 band edges through the electrostatic potential in that middle, with spin–orbit coupling in the valence edge. It is the named face's, and the interface energy is the mean of that face's and the opposite one's. The interface energy is against the bulk semiconductor and the strained contact, whose strain energy is the learned potential's, at the chemical potentials given, which are in the middle of any range that is left free, and against the pure element for any added atoms. That with no reservoir has each cell at the potentials that favour it least, of those that the two crystals allow with the difference between the two mixed elements held as given. A relaxation has settled once its forces are under 0.12 eV/Å and the next step promises under 0.03 eV, or once they are under 0.35 eV/Å and two steps have gained under 0.03 eV.", "check_against_measurements": {"summary": "This method failed its comparison with measurements on such contacts. Against published electron barriers of 13 contacts on GaN and AlN, it was 1.16 eV off (root mean square), though studies of n-type and p-type layers differ by more than that among themselves. Within one study, the difference between two contacts was 1.00 eV off, which is worse than the 0.42 eV of predicting none. AlGaN₂, BN, most compounds and interface energies are unchecked. That comparison came before the search was made to favour stoichiometric faces, and a rerun of most of its cases was still worse than predicting none. The calculated gaps of GaN and AlN are 3.15 and 5.61 eV, against a measured 3.43 (Liu et al., MRS Proceedings) and 6.02 (Physical Review B 82, 075208, 2010). So these values are this method's, and aren't known to be a real contact's.", "properties": {}}, "notes": ["across this face the ordered alloy is a stack of pure planes, and each face is tried with only three of its four endings, so which parent compound's layer the contact meets, and a surplus of up to a plane, needn't be a preference", "on this polar face the barrier is rough, as the potential's slope in the semiconductor's middle is followed in a straight line to the face", "every interface is clean and at 0 K; the search lets the outer 3 to 4 Å of each crystal mix, which for a reactive metal can take up most or all of the contact, as that may be only 11 Å thick", "the search is short and can miss the lowest arrangement, and the barriers have no image lowering or band bending", "the k-mesh is shifted to leave out the zone's centre, so states at a band's very edge aren't sampled; a negative barrier means that the Fermi level lies in the band, and its size is rough", "VASP supplied the band edges' small steps from the k-mesh to the true extrema, and the spin–orbit shift", "the two mixed elements' chemical potentials differ as the energies of formation of AlN and GaN do, or as nearly as the contact allows", "in choosing the cells, any more or less N than a stoichiometric face has was priced at whichever end of the semiconductor's range of chemical potentials favours it least", "AlGaN₂ is an ordered crystal, which stands for the alloy with equal parts", "the search could add or remove outer atoms, so the element that meets the contact needn't be the one that usually ends this face"], "electron_barrier_eV": 2.39, "hole_barrier_eV": 1.79, "hse06_band_gap_eV": 4.18, "interface_energy_J_per_m2": 2.25, "interface_energy_with_no_reservoir_J_per_m2": 2.5, "values_are": "means over the cells", "cells_without_a_result": 0, "barrier_standard_error_eV": 0.2, "barrier_standard_error_is": "from these cells' scatter", "chemical_potentials_against_the_elements_eV": {"Al": -2.28, "Ga": -0.32, "N": -0.97, "Ru": -0.32}, "cells": [{"contact_face": "(111)", "contact_strains_percent": [-1.9, -1.9], "area_angstrom2": 60.0, "formula": "Al35Ga60N63Ru25", "electron_barrier_eV": 2.19, "hole_barrier_eV": 1.99, "interface_energy_J_per_m2": 2.16, "rough_electron_barrier_at_the_opposite_face_eV": 1.48, "k_mesh": [4, 4, 1], "largest_force_eV_per_angstrom": 0.112, "relaxation_settled": true, "thickest_mixed_layer_angstrom": 0.0, "contact_atoms": 57, "contact_atoms_over_3.6_angstrom_from_the_semiconductors": 42, "structure_from_the_learned_potential": {"lattice_angstrom": [[6.291, 5.448, 0.0], [-7.864, 2.724, 0.0], [-2.259, -2.643, 36.997]], "species": ["Ru", "Ru", "Ru", "Ru", "Ga", "Ga", "Ga", "Ga", "Ru", "Ru", "Ru", "Ga", "Ga", "Ga", "Ga", "Al", "Al", "Al", "N", "Al", "Al", "N", "N", "N", "N", "N", "Al", "N", "Al", "Ga", "Ga", "Ga", "Ga", "Ga", "N", "Ga", "N", "N", "N", "N", "N", "N", "Ga", "Al", "Al", "Al", "Al", "Al", "Al", "Al", "N", "N", "N", "N", "N", "N", "N", "Ga", "Ga", "Ga", "Ga", "Ga", "Ga", "Ga", "N", "N", "N", "N", "N", "N", "N", "Al", "Al", "Al", "Al", "Al", "Al", "Al", "N", "N", "N", "N", "N", "N", "N", "Ga", "Ga", "Ga", "Ga", "Ga", "Ga", "Ga", "N", "N", "N", "N", "N", "N", "N", "Al", "Al", "Al", "Al", "Al", "Al", "Al", "N", "N", "N", "N", "N", "N", "N", "Ga", "Ga", "Ga", "Ga", "Ga", "Ga", "Ga", "N", "N", "N", "N", "N", "N", "N", "Al", "Al", "Al", "Al", "Al", "Al", "Al", "N", "N", "N", "N", "N", "N", "N", "Ga", "Ga", "Ga", "Ga", "Ru", "Ru", "Ga", "Ga", "Ga", "Ga", "Ru", "Ru", "Ru", "Ru", "Ga", "Ga", "Ga", "Ga", "Ru", "Ru", "Ru", "Ru", "Ga", "Ga", "Ga", "Ga", "Ru", "Ru", "Ru", "Ru", "Ga", "Ga", "Ga", "Ga", "Ru", "Ru", "Ru", "Ru", "Ga", "Ga", "Ga", "Ga"], "cartesian_positions_angstrom": [[1.139, 0.928, -15.209], [0.357, 5.029, -15.235], [4.3, 3.669, -15.188], [-2.776, 2.291, -15.169], [2.745, 5.468, -14.284], [-0.435, 2.74, -14.335], [-4.341, 4.109, -14.338], [-1.223, 6.844, -14.342], [1.91, 3.179, -13.368], [1.152, 7.321, -13.294], [5.12, 5.901, -13.107], [0.352, 5.002, -12.815], [-6.669, 3.678, -12.661], [4.35, 3.543, -12.733], [-2.798, 2.277, -12.72], [1.596, 2.785, -10.65], [-4.744, 2.663, -10.642], [6.195, 5.451, -10.559], [-3.169, 3.607, -9.951], [3.209, 5.452, -10.428], [0.015, 5.474, -10.376], [-6.307, 3.637, -10.019], [3.134, 3.647, -9.881], [-1.566, 6.374, -9.903], [-0.007, 3.619, -9.94], [1.617, 6.343, -9.902], [-3.144, 5.443, -10.388], [-1.572, 0.897, -9.785], [-1.571, 2.667, -10.408], [-6.291, 3.634, -8.004], [1.593, 6.363, -7.912], [3.125, 3.632, -7.906], [-1.567, 6.369, -7.909], [0.006, 3.616, -7.934], [-3.147, 5.445, -7.299], [-1.567, 0.898, -7.841], [-1.58, 2.738, -7.278], [0.01, 5.441, -7.302], [-4.732, 2.732, -7.296], [1.565, 2.704, -7.289], [-7.836, 2.727, -7.27], [3.14, 5.439, -7.247], [-3.161, 3.622, -7.934], [-4.724, 2.728, -5.383], [-3.145, 5.445, -5.382], [-1.573, 2.731, -5.37], [0.004, 5.444, -5.384], [0.014, -0.0, -5.368], [1.571, 2.714, -5.379], [3.142, 5.444, -5.354], [-6.288, 3.63, -4.808], [3.144, 3.624, -4.817], [-3.15, 3.631, -4.819], [-1.571, 6.35, -4.823], [-1.569, 0.908, -4.818], [0.003, 3.63, -4.819], [1.568, 6.358, -4.817], [-6.291, 3.632, -2.846], [3.145, 3.632, -2.846], [-3.145, 3.632, -2.846], [-1.573, 6.356, -2.846], [-1.573, 0.908, -2.846], [0.0, 3.632, -2.846], [1.573, 6.356, -2.846], [-4.718, 2.724, -2.178], [-3.145, 5.448, -2.178], [-1.573, 2.724, -2.178], [0.0, 5.448, -2.178], [0.0, 0.0, -2.178], [1.573, 2.724, -2.178], [3.145, 5.448, -2.178], [-4.718, 2.724, -0.286], [-3.145, 5.448, -0.286], [-1.573, 2.724, -0.286], [0.0, 5.448, -0.286], [0.0, 0.0, -0.286], [1.573, 2.724, -0.286], [3.145, 5.448, -0.286], [-6.291, 3.632, 0.286], [3.145, 3.632, 0.286], [-3.145, 3.632, 0.286], [-1.573, 6.356, 0.286], [-1.573, 0.908, 0.286], [0.0, 3.632, 0.286], [1.573, 6.356, 0.286], [-6.291, 3.632, 2.252], [3.145, 3.632, 2.252], [-3.145, 3.632, 2.252], [-1.573, 6.356, 2.252], [-1.573, 0.908, 2.252], [0.0, 3.632, 2.252], [1.573, 6.356, 2.252], [-4.718, 2.724, 2.919], [-3.145, 5.448, 2.919], [-1.573, 2.724, 2.919], [0.0, 5.448, 2.919], [0.0, 0.0, 2.919], [1.573, 2.724, 2.919], [3.145, 5.448, 2.919], [-4.716, 2.728, 4.813], [-3.142, 5.447, 4.809], [-1.574, 2.728, 4.81], [0.001, 5.445, 4.808], [0.001, 0.001, 4.811], [1.574, 2.722, 4.812], [3.144, 5.447, 4.807], [-6.291, 3.631, 5.386], [3.15, 3.63, 5.388], [-3.142, 3.636, 5.406], [-1.57, 6.352, 5.388], [-1.579, 0.911, 5.384], [-0.002, 3.629, 5.398], [1.57, 6.355, 5.384], [-1.594, 0.912, 7.335], [-1.564, 6.355, 7.341], [1.566, 6.362, 7.336], [3.156, 3.629, 7.342], [0.001, 3.617, 7.358], [-3.141, 3.647, 7.375], [-6.291, 3.629, 7.348], [1.586, 2.724, 8.005], [6.266, 5.45, 7.978], [-4.714, 2.725, 8.007], [3.127, 5.445, 8.008], [0.006, 5.434, 8.031], [-3.126, 5.476, 8.053], [-1.577, 2.713, 8.057], [1.63, 2.654, 9.891], [3.068, 5.428, 9.88], [-0.008, 0.038, 9.85], [0.047, 5.426, 9.91], [-4.763, 2.74, 9.905], [-1.606, 2.694, 9.951], [-3.103, 5.544, 9.954], [-6.339, 3.594, 10.428], [-3.148, 3.699, 10.446], [3.137, 3.633, 10.513], [1.569, 6.402, 10.523], [0.0, 3.576, 10.476], [-1.62, 0.847, 10.513], [-1.46, 6.417, 10.527], [-0.479, 7.027, 12.113], [-3.643, 4.053, 12.245], [0.441, 3.145, 12.25], [4.068, 5.739, 12.284], [2.946, 3.474, 12.733], [-4.317, 1.655, 12.76], [-5.847, 3.751, 13.763], [-2.661, 6.433, 13.866], [-1.919, 2.411, 13.894], [1.237, 5.09, 13.932], [0.456, 2.802, 14.58], [-0.367, 6.951, 14.575], [-3.508, 4.175, 14.652], [3.649, 5.567, 14.736], [-0.318, 0.558, 15.623], [-4.26, 1.915, 15.582], [2.819, 3.293, 15.594], [-1.11, 4.655, 15.579], [1.232, 5.107, 16.472], [-2.676, 6.446, 16.471], [-1.88, 2.402, 16.46], [-5.835, 3.744, 16.45], [3.62, 5.56, 17.372], [-0.333, 6.924, 17.357], [0.461, 2.829, 17.372], [-3.467, 4.195, 17.371], [-1.102, 4.653, 18.26], [2.816, 3.29, 18.234], [-4.259, 1.922, 18.216], [-0.319, 0.563, 18.266], [1.251, 5.107, 19.127], [-2.684, 6.463, 19.128], [-1.904, 2.379, 19.103], [-5.822, 3.74, 19.107], [-3.476, 4.194, 20.017], [0.466, 2.836, 20.035], [-0.315, 6.923, 20.036], [3.599, 5.553, 20.024], [-1.112, 4.653, 20.908], [2.823, 3.287, 20.915], [-4.258, 1.924, 20.892], [-0.325, 0.558, 20.899]]}, "structure_relaxed_in_r2scan": {"lattice_angstrom": [[6.291, 5.448, 0.0], [-7.864, 2.724, 0.0], [-2.174, -2.691, 36.954]], "species": ["Ru", "Ru", "Ru", "Ru", "Ga", "Ga", "Ga", "Ga", "Ru", "Ru", "Ru", "Ga", "Ga", "Ga", "Ga", "Al", "Al", "Al", "N", "Al", "Al", "N", "N", "N", "N", "N", "Al", "N", "Al", "Ga", "Ga", "Ga", "Ga", "Ga", "N", "Ga", "N", "N", "N", "N", "N", "N", "Ga", "Al", "Al", "Al", "Al", "Al", "Al", "Al", "N", "N", "N", "N", "N", "N", "N", "Ga", "Ga", "Ga", "Ga", "Ga", "Ga", "Ga", "N", "N", "N", "N", "N", "N", "N", "Al", "Al", "Al", "Al", "Al", "Al", "Al", "N", "N", "N", "N", "N", "N", "N", "Ga", "Ga", "Ga", "Ga", "Ga", "Ga", "Ga", "N", "N", "N", "N", "N", "N", "N", "Al", "Al", "Al", "Al", "Al", "Al", "Al", "N", "N", "N", "N", "N", "N", "N", "Ga", "Ga", "Ga", "Ga", "Ga", "Ga", "Ga", "N", "N", "N", "N", "N", "N", "N", "Al", "Al", "Al", "Al", "Al", "Al", "Al", "N", "N", "N", "N", "N", "N", "N", "Ga", "Ga", "Ga", "Ga", "Ru", "Ru", "Ga", "Ga", "Ga", "Ga", "Ru", "Ru", "Ru", "Ru", "Ga", "Ga", "Ga", "Ga", "Ru", "Ru", "Ru", "Ru", "Ga", "Ga", "Ga", "Ga", "Ru", "Ru", "Ru", "Ru", "Ga", "Ga", "Ga", "Ga", "Ru", "Ru", "Ru", "Ru", "Ga", "Ga", "Ga", "Ga"], "cartesian_positions_angstrom": [[1.03, 0.972, -15.227], [0.258, 5.102, -15.271], [4.22, 3.719, -15.212], [-2.848, 2.335, -15.183], [2.668, 5.527, -14.321], [-0.515, 2.803, -14.301], [-4.408, 4.148, -14.318], [-1.313, 6.889, -14.316], [1.874, 3.248, -13.397], [1.05, 7.364, -13.313], [5.038, 5.95, -13.091], [0.27, 5.031, -12.837], [-6.741, 3.761, -12.682], [4.324, 3.543, -12.729], [-2.898, 2.292, -12.72], [1.605, 2.789, -10.65], [-4.752, 2.662, -10.638], [6.213, 5.452, -10.547], [-3.164, 3.607, -9.949], [3.234, 5.445, -10.487], [0.02, 5.466, -10.39], [-6.295, 3.64, -9.99], [3.152, 3.643, -9.886], [-1.55, 6.373, -9.89], [-0.011, 3.612, -9.939], [1.63, 6.327, -9.916], [-3.123, 5.444, -10.416], [-1.562, 0.893, -9.774], [-1.575, 2.653, -10.397], [-6.286, 3.633, -8.001], [1.605, 6.354, -7.939], [3.137, 3.634, -7.928], [-1.56, 6.368, -7.918], [0.008, 3.612, -7.944], [-3.14, 5.443, -7.294], [-1.561, 0.892, -7.852], [-1.576, 2.734, -7.273], [0.018, 5.438, -7.301], [-4.725, 2.723, -7.295], [1.574, 2.708, -7.286], [-7.83, 2.724, -7.259], [3.146, 5.436, -7.243], [-3.157, 3.621, -7.946], [-4.719, 2.724, -5.389], [-3.143, 5.444, -5.386], [-1.571, 2.729, -5.375], [0.008, 5.443, -5.39], [0.016, -0.002, -5.369], [1.575, 2.716, -5.385], [3.145, 5.443, -5.36], [-6.283, 3.631, -4.806], [3.148, 3.624, -4.811], [-3.146, 3.63, -4.815], [-1.568, 6.349, -4.818], [-1.566, 0.908, -4.812], [0.006, 3.631, -4.815], [1.572, 6.357, -4.812], [-6.291, 3.632, -2.846], [3.145, 3.632, -2.846], [-3.145, 3.632, -2.846], [-1.573, 6.356, -2.846], [-1.573, 0.908, -2.846], [0.0, 3.632, -2.846], [1.573, 6.356, -2.846], [-4.718, 2.724, -2.178], [-3.145, 5.448, -2.178], [-1.573, 2.724, -2.178], [0.0, 5.448, -2.178], [0.0, 0.0, -2.178], [1.573, 2.724, -2.178], [3.145, 5.448, -2.178], [-4.718, 2.724, -0.286], [-3.145, 5.448, -0.286], [-1.573, 2.724, -0.286], [0.0, 5.448, -0.286], [0.0, 0.0, -0.286], [1.573, 2.724, -0.286], [3.145, 5.448, -0.286], [-6.291, 3.632, 0.286], [3.145, 3.632, 0.286], [-3.145, 3.632, 0.286], [-1.573, 6.356, 0.286], [-1.573, 0.908, 0.286], [0.0, 3.632, 0.286], [1.573, 6.356, 0.286], [-6.291, 3.632, 2.252], [3.145, 3.632, 2.252], [-3.145, 3.632, 2.252], [-1.573, 6.356, 2.252], [-1.573, 0.908, 2.252], [0.0, 3.632, 2.252], [1.573, 6.356, 2.252], [-4.718, 2.724, 2.919], [-3.145, 5.448, 2.919], [-1.573, 2.724, 2.919], [0.0, 5.448, 2.919], [0.0, 0.0, 2.919], [1.573, 2.724, 2.919], [3.145, 5.448, 2.919], [-4.714, 2.728, 4.818], [-3.14, 5.448, 4.813], [-1.573, 2.728, 4.813], [0.002, 5.445, 4.812], [0.001, 0.002, 4.814], [1.575, 2.724, 4.816], [3.146, 5.448, 4.812], [-6.29, 3.632, 5.379], [3.152, 3.632, 5.382], [-3.139, 3.639, 5.4], [-1.566, 6.356, 5.383], [-1.576, 0.914, 5.381], [-0.001, 3.63, 5.393], [1.572, 6.356, 5.379], [-1.587, 0.915, 7.339], [-1.557, 6.357, 7.341], [1.571, 6.363, 7.338], [3.16, 3.631, 7.344], [0.001, 3.618, 7.36], [-3.133, 3.651, 7.374], [-6.289, 3.632, 7.344], [1.588, 2.724, 7.991], [6.274, 5.452, 7.974], [-4.709, 2.73, 7.987], [3.135, 5.448, 7.992], [0.01, 5.434, 8.019], [-3.118, 5.478, 8.038], [-1.575, 2.716, 8.053], [1.636, 2.658, 9.886], [3.074, 5.428, 9.875], [0.004, 0.036, 9.858], [0.059, 5.428, 9.908], [-4.757, 2.736, 9.889], [-1.605, 2.7, 9.96], [-3.102, 5.549, 9.948], [-6.324, 3.598, 10.421], [-3.152, 3.711, 10.434], [3.138, 3.634, 10.479], [1.58, 6.408, 10.483], [0.013, 3.576, 10.473], [-1.61, 0.846, 10.501], [-1.45, 6.414, 10.53], [-0.456, 7.029, 12.128], [-3.675, 4.033, 12.237], [0.443, 3.136, 12.263], [4.084, 5.766, 12.288], [2.935, 3.513, 12.778], [-4.284, 1.629, 12.835], [-5.852, 3.768, 13.72], [-2.664, 6.45, 13.818], [-1.939, 2.424, 13.856], [1.186, 5.064, 13.932], [0.42, 2.76, 14.608], [-0.406, 6.995, 14.584], [-3.513, 4.199, 14.652], [3.636, 5.56, 14.776], [-0.344, 0.56, 15.66], [-4.284, 1.915, 15.513], [2.784, 3.29, 15.536], [-1.133, 4.658, 15.55], [1.183, 5.099, 16.444], [-2.705, 6.424, 16.419], [-1.914, 2.422, 16.43], [-5.836, 3.743, 16.444], [3.618, 5.563, 17.365], [-0.372, 6.922, 17.339], [0.442, 2.823, 17.343], [-3.486, 4.202, 17.372], [-1.116, 4.658, 18.249], [2.799, 3.318, 18.18], [-4.29, 1.897, 18.127], [-0.328, 0.559, 18.25], [1.244, 5.117, 19.104], [-2.705, 6.464, 19.083], [-1.935, 2.372, 19.049], [-5.82, 3.748, 19.067], [-3.484, 4.188, 20.018], [0.448, 2.838, 19.974], [-0.32, 6.937, 20.047], [3.606, 5.563, 20.05], [-1.106, 4.67, 20.881], [2.808, 3.282, 20.844], [-4.264, 1.92, 20.815], [-0.326, 0.57, 20.885]]}}, {"contact_face": "(111)", "contact_strains_percent": [-1.9, -1.9], "area_angstrom2": 60.0, "formula": "Al35Ga60N63Ru27", "electron_barrier_eV": 2.6, "hole_barrier_eV": 1.59, "interface_energy_J_per_m2": 2.33, "rough_electron_barrier_at_the_opposite_face_eV": 1.89, "k_mesh": [4, 4, 1], "largest_force_eV_per_angstrom": 0.094, "relaxation_settled": true, "thickest_mixed_layer_angstrom": 0.0, "contact_atoms": 59, "contact_atoms_over_3.6_angstrom_from_the_semiconductors": 43, "structure_from_the_learned_potential": {"lattice_angstrom": [[6.291, 5.448, 0.0], [-7.864, 2.724, 0.0], [2.341, -0.149, 37.086]], "species": ["Ru", "Ru", "Ru", "Ru", "Ga", "Ga", "Ga", "Ga", "Ru", "Ru", "Ru", "Ru", "Ga", "Ga", "Ga", "Ga", "Al", "Al", "Al", "Al", "Al", "Al", "Al", "N", "N", "N", "N", "N", "N", "N", "Ga", "Ga", "Ga", "Ga", "Ga", "Ga", "Ga", "N", "N", "N", "N", "N", "N", "N", "Al", "Al", "Al", "Al", "Al", "Al", "Al", "N", "N", "N", "N", "N", "N", "N", "Ga", "Ga", "Ga", "Ga", "Ga", "Ga", "Ga", "N", "N", "N", "N", "N", "N", "N", "Al", "Al", "Al", "Al", "Al", "Al", "Al", "N", "N", "N", "N", "N", "N", "N", "Ga", "Ga", "Ga", "Ga", "Ga", "Ga", "Ga", "N", "N", "N", "N", "N", "N", "N", "Al", "Al", "Al", "Al", "Al", "Al", "Al", "N", "N", "N", "N", "N", "N", "N", "Ga", "Ga", "Ga", "Ga", "Ga", "Ga", "Ga", "N", "N", "N", "N", "N", "N", "N", "Al", "Al", "Al", "Al", "Al", "Al", "Al", "N", "N", "N", "N", "N", "N", "N", "Ga", "Ga", "Ga", "Ga", "Ru", "Ru", "Ru", "Ga", "Ga", "Ga", "Ga", "Ru", "Ru", "Ru", "Ru", "Ga", "Ga", "Ga", "Ga", "Ru", "Ru", "Ru", "Ru", "Ga", "Ga", "Ga", "Ga", "Ru", "Ru", "Ru", "Ru", "Ga", "Ga", "Ga", "Ga", "Ru", "Ru", "Ru", "Ru", "Ga", "Ga", "Ga", "Ga"], "cartesian_positions_angstrom": [[-3.022, 5.39, -15.227], [-6.178, 2.668, -15.177], [0.917, 4.016, -15.181], [-2.229, 1.303, -15.166], [-1.45, 3.561, -14.301], [5.629, 4.942, -14.296], [2.472, 2.209, -14.298], [1.703, 6.298, -14.298], [-0.634, 5.815, -13.33], [3.278, 4.51, -13.269], [-3.85, 3.116, -13.264], [0.116, 1.761, -13.149], [-3.004, 5.392, -12.787], [-6.192, 2.64, -12.684], [0.918, 4.047, -12.688], [-2.257, 1.31, -12.668], [-0.056, 5.518, -10.613], [-4.612, 2.729, -10.562], [3.118, 5.347, -10.577], [0.019, 0.079, -10.501], [1.51, 2.685, -10.485], [-1.531, 2.688, -10.47], [-3.155, 5.454, -10.284], [1.579, 6.345, -9.997], [-0.021, 3.673, -9.912], [-1.6, 0.873, -9.9], [-6.234, 3.617, -9.893], [-1.587, 6.42, -9.908], [-3.087, 3.62, -9.878], [3.094, 3.582, -9.88], [1.573, 6.351, -7.993], [-0.006, 3.648, -7.928], [-6.272, 3.627, -7.916], [-1.582, 0.893, -7.918], [-1.557, 6.376, -7.916], [3.12, 3.631, -7.898], [-3.134, 3.612, -7.893], [-3.142, 5.451, -7.295], [-1.561, 2.713, -7.274], [0.005, 0.01, -7.275], [1.556, 2.719, -7.273], [0.009, 5.46, -7.288], [-4.711, 2.704, -7.283], [3.13, 5.45, -7.284], [-4.716, 2.716, -5.377], [-3.143, 5.449, -5.379], [-1.567, 2.722, -5.371], [0.006, 5.451, -5.38], [0.001, 0.001, -5.371], [1.57, 2.722, -5.37], [3.14, 5.45, -5.377], [-6.289, 3.629, -4.814], [3.146, 3.631, -4.819], [-3.145, 3.631, -4.82], [-1.571, 6.354, -4.818], [-1.575, 0.906, -4.814], [0.001, 3.634, -4.814], [1.572, 6.354, -4.81], [-6.291, 3.632, -2.846], [3.145, 3.632, -2.846], [-3.145, 3.632, -2.846], [-1.573, 6.356, -2.846], [-1.573, 0.908, -2.846], [0.0, 3.632, -2.846], [1.573, 6.356, -2.846], [-4.718, 2.724, -2.178], [-3.145, 5.448, -2.178], [-1.573, 2.724, -2.178], [0.0, 5.448, -2.178], [0.0, 0.0, -2.178], [1.573, 2.724, -2.178], [3.145, 5.448, -2.178], [-4.718, 2.724, -0.286], [-3.145, 5.448, -0.286], [-1.573, 2.724, -0.286], [0.0, 5.448, -0.286], [0.0, 0.0, -0.286], [1.573, 2.724, -0.286], [3.145, 5.448, -0.286], [-6.291, 3.632, 0.286], [3.145, 3.632, 0.286], [-3.145, 3.632, 0.286], [-1.573, 6.356, 0.286], [-1.573, 0.908, 0.286], [0.0, 3.632, 0.286], [1.573, 6.356, 0.286], [-6.291, 3.632, 2.252], [3.145, 3.632, 2.252], [-3.145, 3.632, 2.252], [-1.573, 6.356, 2.252], [-1.573, 0.908, 2.252], [0.0, 3.632, 2.252], [1.573, 6.356, 2.252], [-4.718, 2.724, 2.919], [-3.145, 5.448, 2.919], [-1.573, 2.724, 2.919], [0.0, 5.448, 2.919], [0.0, 0.0, 2.919], [1.573, 2.724, 2.919], [3.145, 5.448, 2.919], [-4.715, 2.724, 4.807], [-3.145, 5.449, 4.813], [-1.568, 2.725, 4.813], [0.002, 5.446, 4.809], [0.0, 0.001, 4.809], [1.574, 2.724, 4.814], [3.146, 5.449, 4.814], [-6.288, 3.626, 5.386], [3.143, 3.632, 5.384], [-3.144, 3.628, 5.386], [-1.566, 6.358, 5.382], [-1.571, 0.91, 5.394], [0.002, 3.634, 5.402], [1.568, 6.359, 5.39], [-6.286, 3.612, 7.341], [-1.56, 6.365, 7.335], [-3.136, 3.637, 7.341], [1.565, 6.36, 7.347], [0.007, 3.634, 7.371], [-1.581, 0.915, 7.357], [3.135, 3.63, 7.348], [-3.131, 5.46, 7.963], [3.127, 5.453, 7.993], [1.571, 2.685, 8.007], [-0.002, 0.005, 8.023], [-4.701, 2.725, 8.039], [-0.004, 5.46, 8.055], [-1.572, 2.735, 8.033], [-3.172, 5.544, 9.834], [3.083, 5.388, 9.888], [1.655, 2.652, 9.896], [6.26, 5.451, 9.91], [-4.653, 2.717, 9.926], [-0.009, 5.477, 9.958], [-1.565, 2.75, 9.923], [3.134, 3.615, 10.395], [-1.63, 0.919, 10.411], [0.065, 3.602, 10.426], [-3.121, 3.726, 10.468], [-1.601, 6.394, 10.54], [1.568, 6.354, 10.559], [-6.262, 3.525, 10.557], [-6.237, 2.396, 12.188], [0.549, 3.706, 12.248], [-2.901, 4.445, 12.24], [-2.018, 0.805, 12.276], [1.704, 5.922, 12.74], [-2.192, 6.813, 12.747], [-1.459, 2.934, 13.489], [3.26, 3.892, 13.701], [0.152, 1.122, 13.982], [-0.642, 5.308, 13.979], [-3.877, 2.53, 14.011], [1.018, 3.471, 14.648], [-3.126, 4.838, 14.731], [-6.188, 2.095, 14.714], [4.033, 6.046, 14.754], [-1.479, 2.966, 15.897], [-5.406, 4.347, 15.706], [1.696, 5.696, 15.685], [-2.255, 7.049, 15.69], [3.25, 3.876, 16.582], [-0.668, 5.251, 16.546], [0.122, 1.154, 16.559], [-3.854, 2.506, 16.578], [4.039, 6.145, 17.468], [0.1, 7.512, 17.472], [0.899, 3.42, 17.463], [-3.045, 4.784, 17.466], [-5.399, 4.331, 18.367], [-1.465, 2.972, 18.394], [-2.25, 7.054, 18.345], [1.674, 5.689, 18.35], [3.252, 3.879, 19.224], [-0.679, 5.242, 19.217], [0.106, 1.149, 19.234], [-3.828, 2.512, 19.237], [0.106, 7.514, 20.13], [4.039, 6.146, 20.131], [-3.044, 4.788, 20.13], [0.898, 3.416, 20.135], [-5.399, 4.331, 21.037], [-1.471, 2.964, 21.042], [-2.254, 7.059, 21.018], [1.684, 5.691, 21.007]]}, "structure_relaxed_in_r2scan": {"lattice_angstrom": [[6.291, 5.448, 0.0], [-7.864, 2.724, 0.0], [2.308, -0.167, 37.076]], "species": ["Ru", "Ru", "Ru", "Ru", "Ga", "Ga", "Ga", "Ga", "Ru", "Ru", "Ru", "Ru", "Ga", "Ga", "Ga", "Ga", "Al", "Al", "Al", "Al", "Al", "Al", "Al", "N", "N", "N", "N", "N", "N", "N", "Ga", "Ga", "Ga", "Ga", "Ga", "Ga", "Ga", "N", "N", "N", "N", "N", "N", "N", "Al", "Al", "Al", "Al", "Al", "Al", "Al", "N", "N", "N", "N", "N", "N", "N", "Ga", "Ga", "Ga", "Ga", "Ga", "Ga", "Ga", "N", "N", "N", "N", "N", "N", "N", "Al", "Al", "Al", "Al", "Al", "Al", "Al", "N", "N", "N", "N", "N", "N", "N", "Ga", "Ga", "Ga", "Ga", "Ga", "Ga", "Ga", "N", "N", "N", "N", "N", "N", "N", "Al", "Al", "Al", "Al", "Al", "Al", "Al", "N", "N", "N", "N", "N", "N", "N", "Ga", "Ga", "Ga", "Ga", "Ga", "Ga", "Ga", "N", "N", "N", "N", "N", "N", "N", "Al", "Al", "Al", "Al", "Al", "Al", "Al", "N", "N", "N", "N", "N", "N", "N", "Ga", "Ga", "Ga", "Ga", "Ru", "Ru", "Ru", "Ga", "Ga", "Ga", "Ga", "Ru", "Ru", "Ru", "Ru", "Ga", "Ga", "Ga", "Ga", "Ru", "Ru", "Ru", "Ru", "Ga", "Ga", "Ga", "Ga", "Ru", "Ru", "Ru", "Ru", "Ga", "Ga", "Ga", "Ga", "Ru", "Ru", "Ru", "Ru", "Ga", "Ga", "Ga", "Ga"], "cartesian_positions_angstrom": [[-3.015, 5.402, -15.218], [-6.172, 2.687, -15.195], [0.921, 4.025, -15.188], [-2.209, 1.314, -15.186], [-1.436, 3.564, -14.335], [5.645, 4.96, -14.323], [2.465, 2.223, -14.334], [1.712, 6.315, -14.333], [-0.625, 5.822, -13.393], [3.285, 4.52, -13.352], [-3.837, 3.139, -13.34], [0.118, 1.764, -13.15], [-2.985, 5.413, -12.772], [-6.175, 2.625, -12.684], [0.94, 4.068, -12.683], [-2.274, 1.324, -12.671], [-0.06, 5.525, -10.626], [-4.618, 2.725, -10.563], [3.11, 5.348, -10.589], [0.016, 0.085, -10.528], [1.501, 2.685, -10.499], [-1.532, 2.684, -10.48], [-3.154, 5.454, -10.291], [1.576, 6.345, -9.98], [-0.028, 3.675, -9.904], [-1.601, 0.868, -9.894], [-6.238, 3.62, -9.887], [-1.592, 6.428, -9.9], [-3.086, 3.62, -9.87], [3.091, 3.578, -9.875], [1.572, 6.35, -8.001], [-0.01, 3.649, -7.941], [-6.276, 3.629, -7.93], [-1.583, 0.891, -7.933], [-1.559, 6.382, -7.932], [3.116, 3.63, -7.914], [-3.134, 3.611, -7.906], [-3.143, 5.451, -7.29], [-1.563, 2.711, -7.267], [0.003, 0.012, -7.266], [1.553, 2.721, -7.266], [0.005, 5.461, -7.282], [-4.713, 2.706, -7.277], [3.129, 5.447, -7.277], [-4.718, 2.716, -5.381], [-3.145, 5.449, -5.384], [-1.569, 2.721, -5.375], [0.003, 5.452, -5.385], [-0.0, 0.002, -5.375], [1.567, 2.722, -5.375], [3.138, 5.449, -5.382], [-6.289, 3.63, -4.807], [3.144, 3.631, -4.812], [-3.145, 3.632, -4.813], [-1.573, 6.356, -4.81], [-1.576, 0.906, -4.806], [-0.001, 3.636, -4.806], [1.571, 6.355, -4.803], [-6.291, 3.632, -2.846], [3.145, 3.632, -2.846], [-3.145, 3.632, -2.846], [-1.573, 6.356, -2.846], [-1.573, 0.908, -2.846], [0.0, 3.632, -2.846], [1.573, 6.356, -2.846], [-4.718, 2.724, -2.178], [-3.145, 5.448, -2.178], [-1.573, 2.724, -2.178], [0.0, 5.448, -2.178], [0.0, 0.0, -2.178], [1.573, 2.724, -2.178], [3.145, 5.448, -2.178], [-4.718, 2.724, -0.286], [-3.145, 5.448, -0.286], [-1.573, 2.724, -0.286], [0.0, 5.448, -0.286], [0.0, 0.0, -0.286], [1.573, 2.724, -0.286], [3.145, 5.448, -0.286], [-6.291, 3.632, 0.286], [3.145, 3.632, 0.286], [-3.145, 3.632, 0.286], [-1.573, 6.356, 0.286], [-1.573, 0.908, 0.286], [0.0, 3.632, 0.286], [1.573, 6.356, 0.286], [-6.291, 3.632, 2.252], [3.145, 3.632, 2.252], [-3.145, 3.632, 2.252], [-1.573, 6.356, 2.252], [-1.573, 0.908, 2.252], [0.0, 3.632, 2.252], [1.573, 6.356, 2.252], [-4.718, 2.724, 2.919], [-3.145, 5.448, 2.919], [-1.573, 2.724, 2.919], [0.0, 5.448, 2.919], [0.0, 0.0, 2.919], [1.573, 2.724, 2.919], [3.145, 5.448, 2.919], [-4.716, 2.723, 4.812], [-3.146, 5.451, 4.82], [-1.569, 2.726, 4.818], [0.001, 5.449, 4.815], [0.0, 0.002, 4.814], [1.573, 2.725, 4.82], [3.146, 5.449, 4.821], [-6.287, 3.627, 5.38], [3.143, 3.633, 5.38], [-3.144, 3.63, 5.38], [-1.567, 6.361, 5.377], [-1.57, 0.912, 5.389], [0.001, 3.636, 5.394], [1.57, 6.359, 5.383], [-6.285, 3.612, 7.343], [-1.56, 6.368, 7.34], [-3.136, 3.638, 7.345], [1.567, 6.362, 7.349], [0.007, 3.636, 7.371], [-1.577, 0.918, 7.362], [3.137, 3.632, 7.354], [-3.13, 5.46, 7.952], [3.132, 5.457, 7.982], [1.57, 2.687, 7.99], [-0.001, 0.008, 8.02], [-4.701, 2.726, 8.027], [-0.002, 5.46, 8.034], [-1.571, 2.737, 8.024], [-3.168, 5.539, 9.837], [3.087, 5.392, 9.889], [1.65, 2.658, 9.888], [6.267, 5.441, 9.924], [-4.658, 2.712, 9.927], [-0.01, 5.485, 9.949], [-1.564, 2.753, 9.924], [3.132, 3.615, 10.353], [-1.627, 0.922, 10.399], [0.068, 3.611, 10.408], [-3.123, 3.725, 10.451], [-1.603, 6.384, 10.508], [1.574, 6.352, 10.536], [-6.258, 3.538, 10.548], [-6.226, 2.514, 12.251], [0.545, 3.712, 12.245], [-2.877, 4.399, 12.248], [-1.939, 0.817, 12.283], [1.675, 5.953, 12.722], [-2.126, 6.788, 12.758], [-1.426, 2.956, 13.535], [3.291, 3.877, 13.59], [0.146, 1.112, 14.0], [-0.609, 5.298, 14.02], [-3.851, 2.521, 14.011], [1.086, 3.455, 14.642], [-3.14, 4.847, 14.766], [-6.166, 2.097, 14.758], [4.004, 6.021, 14.75], [-1.49, 2.956, 15.918], [-5.402, 4.359, 15.739], [1.692, 5.675, 15.679], [-2.262, 7.041, 15.664], [3.249, 3.886, 16.629], [-0.681, 5.235, 16.568], [0.108, 1.146, 16.554], [-3.858, 2.503, 16.566], [4.029, 6.154, 17.474], [0.091, 7.505, 17.462], [0.882, 3.406, 17.453], [-3.057, 4.777, 17.469], [-5.424, 4.306, 18.357], [-1.488, 2.967, 18.415], [-2.253, 7.055, 18.315], [1.65, 5.685, 18.316], [3.242, 3.874, 19.224], [-0.693, 5.248, 19.221], [0.086, 1.145, 19.228], [-3.844, 2.5, 19.227], [0.094, 7.519, 20.127], [4.027, 6.135, 20.131], [-3.06, 4.787, 20.102], [0.889, 3.418, 20.099], [-5.414, 4.338, 21.018], [-1.486, 2.964, 21.022], [-2.271, 7.049, 20.985], [1.661, 5.685, 20.975]]}}], "notes_on_the_results": {"notes": ["the search could add or remove atoms at the chemical potentials given, as if from a reservoir, and the interface energy includes what that gained; had the two crystals been their only source, with pure elements left over or the alloy's proportions shifted, the same cells would give 2.50 J/m², or less if those elements reacted in turn"]}, "run_times": ["structure search with the learned potential PET-MAD, 2 runs (183 to 185 atoms): 567 to 584 s each on 16 vCPUs (AMD EPYC, Intel Xeon).", "r²SCAN relaxation in our DFT code, 2 runs (183 to 185 atoms): 198 to 250 s each on 16 vCPUs (AMD EPYC).", "r²SCAN single point in our DFT code (183 atoms): 1,679 s on 16 vCPUs (AMD EPYC).", "r²SCAN single point in our DFT code (185 atoms): 235 s on 16 vCPUs (AMD EPYC)."]}